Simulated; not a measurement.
{"material": "Pt₂Ga₃ on AlGaN₂(000-1)", "family": "contacts to nitride semiconductors", "design": {"semiconductor": "AlGaN2", "face": "(000-1)", "contact": "Pt2Ga3"}, "name": "Pt₂Ga₃ on AlGaN₂(000-1)", "semiconductor": "AlGaN2", "semiconductor_face": "(000-1)", "contact": "Pt2Ga3", "contact_structure": "relaxed from COD 7221119", "contact_space_group": "P-3m1", "spin": "none, so any magnetic order is left out", "terminating_element": null, "segregated_element": null, "method": "Periodic cells of alternating semiconductor and contact, each with two interfaces and its own orientation of the contact, which takes the strain. The learned potential PET-MAD chose each cell's endings and arrangement. Our DFT code then relaxed all but the semiconductor's middle in r²SCAN (PAW, 480 eV). A barrier joins r²SCAN's Fermi level to the bulk's HSE06 band edges through the electrostatic potential in that middle, with spin–orbit coupling in the valence edge. It is the named face's, and the interface energy is the mean of that face's and the opposite one's. The interface energy is against the bulk semiconductor and the strained contact, whose strain energy is the learned potential's, at the chemical potentials given, which are in the middle of any range that is left free, and against the pure element for any added atoms. That with no reservoir has each cell at the potentials that favour it least, of those that the two crystals allow with the difference between the two mixed elements held as given. A relaxation has settled once its forces are under 0.12 eV/Å and the next step promises under 0.03 eV, or once they are under 0.35 eV/Å and two steps have gained under 0.03 eV.", "check_against_measurements": {"summary": "This method failed its comparison with measurements on such contacts. Against published electron barriers of 13 contacts on GaN and AlN, it was 1.16 eV off (root mean square), though studies of n-type and p-type layers differ by more than that among themselves. Within one study, the difference between two contacts was 1.00 eV off, which is worse than the 0.42 eV of predicting none. AlGaN₂, BN, most compounds and interface energies are unchecked. That comparison came before the search was made to favour stoichiometric faces, and a rerun of most of its cases was still worse than predicting none. The calculated gaps of GaN and AlN are 3.15 and 5.61 eV, against a measured 3.43 (Liu et al., MRS Proceedings) and 6.02 (Physical Review B 82, 075208, 2010). So these values are this method's, and aren't known to be a real contact's.", "properties": {}}, "notes": ["across this face the ordered alloy is a stack of pure planes, and each face is tried with only three of its four endings, so which parent compound's layer the contact meets, and a surplus of up to a plane, needn't be a preference", "on this polar face the barrier is rough, as the potential's slope in the semiconductor's middle is followed in a straight line to the face", "every interface is clean and at 0 K; the search lets the outer 3 to 4 Å of each crystal mix, which for a reactive metal can take up most or all of the contact, as that may be only 11 Å thick", "the search is short and can miss the lowest arrangement, and the barriers have no image lowering or band bending", "the k-mesh is shifted to leave out the zone's centre, so states at a band's very edge aren't sampled; a negative barrier means that the Fermi level lies in the band, and its size is rough", "VASP supplied the band edges' small steps from the k-mesh to the true extrema, and the spin–orbit shift", "the two mixed elements' chemical potentials differ as the energies of formation of AlN and GaN do, or as nearly as the contact allows", "in choosing the cells, any more or less N than a stoichiometric face has was priced at whichever end of the semiconductor's range of chemical potentials favours it least", "AlGaN₂ is an ordered crystal, which stands for the alloy with equal parts", "the search could add or remove outer atoms, so the element that meets the contact needn't be the one that usually ends this face"], "electron_barrier_eV": 1.91, "hole_barrier_eV": 2.28, "hse06_band_gap_eV": 4.18, "interface_energy_J_per_m2": 1.89, "interface_energy_with_no_reservoir_J_per_m2": 1.95, "values_are": "means over the cells", "cells_without_a_result": 0, "barrier_standard_error_eV": 0.14, "barrier_standard_error_is": "from the 0.27 eV by which such a contact's cells usually scatter", "chemical_potentials_against_the_elements_eV": {"Al": -2.49, "Ga": -0.54, "N": -0.76, "Pt": -0.8}, "cells": [{"contact_face": "(0001)", "contact_strains_percent": [-2.0, -2.0], "area_angstrom2": 60.0, "formula": "Al35Ga62N63Pt23", "electron_barrier_eV": 1.83, "hole_barrier_eV": 2.35, "interface_energy_J_per_m2": 1.84, "rough_electron_barrier_at_the_opposite_face_eV": 1.46, "k_mesh": [4, 4, 1], "largest_force_eV_per_angstrom": 0.037, "relaxation_settled": true, "thickest_mixed_layer_angstrom": 0.0, "contact_atoms": 57, "contact_atoms_over_3.6_angstrom_from_the_semiconductors": 43, "structure_from_the_learned_potential": {"lattice_angstrom": [[6.291, 5.448, 0.0], [-7.864, 2.724, 0.0], [0.565, -3.622, 39.139]], "species": ["Ga", "Ga", "Ga", "Ga", "Pt", "Pt", "Pt", "Pt", "Ga", "Ga", "Ga", "Ga", "Pt", "Pt", "Pt", "Al", "Al", "Al", "Al", "Al", "Al", "N", "N", "N", "N", "N", "N", "N", "Al", "Ga", "Ga", "Ga", "Ga", "Ga", "Ga", "Ga", "N", "N", "N", "N", "N", "N", "N", "Al", "Al", "Al", "Al", "Al", "Al", "Al", "N", "N", "N", "N", "N", "N", "N", "Ga", "Ga", "Ga", "Ga", "Ga", "Ga", "Ga", "N", "N", "N", "N", "N", "N", "N", "Al", "Al", "Al", "Al", "Al", "Al", "Al", "N", "N", "N", "N", "N", "N", "N", "Ga", "Ga", "Ga", "Ga", "Ga", "Ga", "Ga", "N", "N", "N", "N", "N", "N", "N", "Al", "Al", "Al", "Al", "Al", "Al", "Al", "N", "N", "N", "N", "N", "N", "N", "Ga", "Ga", "Ga", "Ga", "Ga", "Ga", "Ga", "N", "N", "N", "N", "N", "N", "N", "Al", "Al", "Al", "Al", "Al", "Al", "Al", "N", "N", "N", "N", "N", "N", "N", "Ga", "Ga", "Ga", "Pt", "Ga", "Ga", "Ga", "Pt", "Pt", "Pt", "Ga", "Ga", "Ga", "Ga", "Pt", "Pt", "Pt", "Pt", "Ga", "Ga", "Ga", "Ga", "Ga", "Ga", "Ga", "Ga", "Pt", "Pt", "Pt", "Pt", "Ga", "Ga", "Ga", "Ga", "Pt", "Pt", "Pt", "Pt", "Ga", "Ga", "Ga", "Ga"], "cartesian_positions_angstrom": [[-2.36, 6.829, -15.367], [1.571, 5.436, -15.372], [-5.474, 4.08, -15.379], [-1.564, 2.722, -15.254], [0.006, 7.264, -14.413], [3.915, 5.915, -14.302], [-3.123, 4.552, -14.313], [0.798, 3.153, -14.324], [-0.067, 0.939, -13.371], [-0.773, 4.906, -13.372], [-3.863, 2.316, -13.362], [3.154, 3.63, -13.05], [-2.3, 6.762, -12.691], [1.586, 5.504, -12.694], [-5.562, 4.063, -12.694], [-3.095, 5.528, -10.542], [3.052, 5.448, -10.542], [1.622, 2.638, -10.543], [-1.603, 8.081, -10.518], [-4.778, 2.795, -10.517], [0.096, 5.463, -10.52], [-3.147, 3.676, -9.994], [-1.61, 0.88, -9.992], [0.043, 3.609, -9.994], [3.147, 3.63, -9.92], [-1.498, 6.302, -9.842], [-6.371, 3.593, -9.841], [1.583, 6.443, -9.841], [-1.571, 2.722, -10.144], [3.146, 3.631, -7.94], [-1.548, 6.336, -7.895], [-6.318, 3.62, -7.895], [1.578, 6.384, -7.895], [-3.178, 3.662, -7.926], [0.045, 3.645, -7.927], [-1.582, 0.861, -7.926], [-1.572, 2.722, -7.374], [1.582, 2.719, -7.281], [-3.146, 5.456, -7.281], [3.139, 5.441, -7.281], [-4.721, 2.746, -7.264], [0.022, 5.438, -7.264], [-1.59, 8.156, -7.264], [-4.716, 2.728, -5.361], [-3.146, 5.449, -5.372], [-1.571, 2.723, -5.403], [0.006, 5.444, -5.361], [-0.003, -0.003, -5.361], [1.576, 2.723, -5.372], [3.146, 5.445, -5.371], [-6.293, 3.632, -4.816], [3.146, 3.631, -4.816], [-3.136, 3.63, -4.828], [-1.572, 6.352, -4.816], [-1.576, 0.914, -4.828], [-0.004, 3.624, -4.828], [1.576, 6.356, -4.816], [-6.291, 3.632, -2.846], [3.145, 3.632, -2.846], [-3.145, 3.632, -2.846], [-1.573, 6.356, -2.846], [-1.573, 0.908, -2.846], [0.0, 3.632, -2.846], [1.573, 6.356, -2.846], [-4.718, 2.724, -2.178], [-3.145, 5.448, -2.178], [-1.573, 2.724, -2.178], [0.0, 5.448, -2.178], [0.0, 0.0, -2.178], [1.573, 2.724, -2.178], [3.145, 5.448, -2.178], [-4.718, 2.724, -0.286], [-3.145, 5.448, -0.286], [-1.573, 2.724, -0.286], [0.0, 5.448, -0.286], [0.0, 0.0, -0.286], [1.573, 2.724, -0.286], [3.145, 5.448, -0.286], [-6.291, 3.632, 0.286], [3.145, 3.632, 0.286], [-3.145, 3.632, 0.286], [-1.573, 6.356, 0.286], [-1.573, 0.908, 0.286], [0.0, 3.632, 0.286], [1.573, 6.356, 0.286], [-6.291, 3.632, 2.252], [3.145, 3.632, 2.252], [-3.145, 3.632, 2.252], [-1.573, 6.356, 2.252], [-1.573, 0.908, 2.252], [0.0, 3.632, 2.252], [1.573, 6.356, 2.252], [-4.718, 2.724, 2.919], [-3.145, 5.448, 2.919], [-1.573, 2.724, 2.919], [0.0, 5.448, 2.919], [0.0, 0.0, 2.919], [1.573, 2.724, 2.919], [3.145, 5.448, 2.919], [-4.718, 2.723, 4.806], [-3.146, 5.449, 4.804], [-1.571, 2.725, 4.813], [0.002, 5.449, 4.806], [0.001, -0.002, 4.808], [1.576, 2.723, 4.809], [3.145, 5.449, 4.806], [-6.289, 3.627, 5.393], [3.148, 3.634, 5.392], [-3.152, 3.635, 5.39], [-1.575, 6.352, 5.392], [-1.573, 0.902, 5.388], [0.005, 3.636, 5.385], [1.572, 6.357, 5.4], [-1.577, 6.348, 7.342], [0.011, 3.642, 7.338], [-3.159, 3.64, 7.341], [3.148, 3.638, 7.344], [-1.577, 0.895, 7.338], [-6.279, 3.626, 7.347], [1.567, 6.36, 7.357], [-1.577, 2.724, 7.951], [1.584, 2.721, 8.002], [-0.01, 5.46, 8.041], [-1.565, 8.162, 8.015], [3.135, 5.449, 8.042], [-3.151, 5.452, 8.051], [-4.71, 2.72, 8.06], [-1.548, 2.733, 9.802], [1.575, 2.741, 9.881], [-0.022, 5.44, 9.933], [-1.552, 8.168, 9.884], [-3.176, 5.461, 9.938], [3.126, 5.446, 9.93], [-4.698, 2.713, 9.955], [-0.003, 3.62, 10.377], [-1.556, 0.911, 10.397], [-6.267, 3.64, 10.48], [3.127, 3.65, 10.538], [-1.606, 6.371, 10.564], [-3.103, 3.619, 10.487], [1.538, 6.348, 10.56], [-1.428, 1.25, 12.275], [2.77, 3.674, 12.519], [-1.738, 6.422, 12.519], [0.06, 3.315, 12.581], [1.479, 1.2, 12.406], [-2.522, 3.666, 12.358], [1.316, 6.096, 12.515], [3.33, 5.984, 13.934], [-3.381, 5.213, 14.017], [-0.179, 7.563, 14.053], [2.86, 4.008, 15.374], [-0.513, 4.91, 14.496], [-0.06, 1.668, 14.736], [-4.06, 2.732, 14.69], [5.297, 4.763, 15.792], [1.324, 5.918, 15.978], [2.239, 1.666, 15.905], [-1.804, 3.2, 15.878], [-3.201, 5.101, 16.791], [0.574, 3.575, 16.878], [-0.274, 7.662, 16.886], [3.711, 6.427, 16.866], [5.293, 4.616, 18.336], [1.336, 5.906, 18.442], [2.171, 1.78, 18.385], [-1.772, 3.19, 18.392], [-3.332, 5.038, 19.323], [0.578, 3.607, 19.416], [-0.244, 7.727, 19.451], [3.725, 6.373, 19.414], [2.955, 4.09, 20.32], [-1.012, 5.453, 20.357], [-0.226, 1.359, 20.388], [-4.143, 2.761, 20.298], [5.286, 4.538, 21.319], [1.372, 5.923, 21.226], [2.165, 1.825, 21.244], [-1.808, 3.191, 21.255], [-3.362, 5.014, 22.316], [0.578, 3.652, 22.246], [-0.213, 7.719, 22.301], [3.722, 6.356, 22.308]]}, "structure_relaxed_in_r2scan": {"lattice_angstrom": [[6.291, 5.448, 0.0], [-7.864, 2.724, 0.0], [0.556, -3.64, 39.176]], "species": ["Ga", "Ga", "Ga", "Ga", "Pt", "Pt", "Pt", "Pt", "Ga", "Ga", "Ga", "Ga", "Pt", "Pt", "Pt", "Al", "Al", "Al", "Al", "Al", "Al", "N", "N", "N", "N", "N", "N", "N", "Al", "Ga", "Ga", "Ga", "Ga", "Ga", "Ga", "Ga", "N", "N", "N", "N", "N", "N", "N", "Al", "Al", "Al", "Al", "Al", "Al", "Al", "N", "N", "N", "N", "N", "N", "N", "Ga", "Ga", "Ga", "Ga", "Ga", "Ga", "Ga", "N", "N", "N", "N", "N", "N", "N", "Al", "Al", "Al", "Al", "Al", "Al", "Al", "N", "N", "N", "N", "N", "N", "N", "Ga", "Ga", "Ga", "Ga", "Ga", "Ga", "Ga", "N", "N", "N", "N", "N", "N", "N", "Al", "Al", "Al", "Al", "Al", "Al", "Al", "N", "N", "N", "N", "N", "N", "N", "Ga", "Ga", "Ga", "Ga", "Ga", "Ga", "Ga", "N", "N", "N", "N", "N", "N", "N", "Al", "Al", "Al", "Al", "Al", "Al", "Al", "N", "N", "N", "N", "N", "N", "N", "Ga", "Ga", "Ga", "Pt", "Ga", "Ga", "Ga", "Pt", "Pt", "Pt", "Ga", "Ga", "Ga", "Ga", "Pt", "Pt", "Pt", "Pt", "Ga", "Ga", "Ga", "Ga", "Ga", "Ga", "Ga", "Ga", "Pt", "Pt", "Pt", "Pt", "Ga", "Ga", "Ga", "Ga", "Pt", "Pt", "Pt", "Pt", "Ga", "Ga", "Ga", "Ga"], "cartesian_positions_angstrom": [[-2.387, 6.854, -15.398], [1.535, 5.45, -15.38], [-5.5, 4.101, -15.421], [-1.605, 2.726, -15.266], [-0.026, 7.292, -14.485], [3.875, 5.934, -14.357], [-3.136, 4.56, -14.404], [0.731, 3.156, -14.359], [-0.058, 0.926, -13.407], [-0.784, 4.972, -13.401], [-3.918, 2.324, -13.411], [3.143, 3.654, -13.105], [-2.336, 6.795, -12.72], [1.568, 5.508, -12.708], [-5.55, 4.098, -12.735], [-3.079, 5.562, -10.581], [3.021, 5.455, -10.573], [1.629, 2.614, -10.576], [-1.623, 8.064, -10.542], [-4.779, 2.813, -10.541], [0.12, 5.456, -10.537], [-3.143, 3.692, -9.986], [-1.621, 0.882, -9.979], [0.049, 3.601, -9.974], [3.143, 3.631, -9.927], [-1.479, 6.293, -9.832], [-6.386, 3.579, -9.841], [1.584, 6.466, -9.822], [-1.571, 2.725, -10.138], [3.146, 3.631, -7.972], [-1.54, 6.334, -7.915], [-6.321, 3.613, -7.919], [1.577, 6.392, -7.908], [-3.182, 3.671, -7.955], [0.054, 3.645, -7.95], [-1.586, 0.855, -7.952], [-1.573, 2.723, -7.368], [1.584, 2.716, -7.275], [-3.145, 5.458, -7.275], [3.139, 5.439, -7.272], [-4.718, 2.755, -7.25], [0.027, 5.433, -7.248], [-1.595, 8.155, -7.253], [-4.715, 2.732, -5.368], [-3.146, 5.45, -5.382], [-1.572, 2.723, -5.417], [0.007, 5.442, -5.367], [-0.006, -0.003, -5.369], [1.576, 2.722, -5.382], [3.145, 5.444, -5.38], [-6.294, 3.632, -4.803], [3.146, 3.631, -4.804], [-3.134, 3.632, -4.815], [-1.571, 6.352, -4.803], [-1.576, 0.916, -4.816], [-0.004, 3.622, -4.815], [1.576, 6.359, -4.803], [-6.291, 3.632, -2.846], [3.145, 3.632, -2.846], [-3.145, 3.632, -2.846], [-1.573, 6.356, -2.846], [-1.573, 0.908, -2.846], [0.0, 3.632, -2.846], [1.573, 6.356, -2.846], [-4.718, 2.724, -2.178], [-3.145, 5.448, -2.178], [-1.573, 2.724, -2.178], [0.0, 5.448, -2.178], [0.0, 0.0, -2.178], [1.573, 2.724, -2.178], [3.145, 5.448, -2.178], [-4.718, 2.724, -0.286], [-3.145, 5.448, -0.286], [-1.573, 2.724, -0.286], [0.0, 5.448, -0.286], [0.0, 0.0, -0.286], [1.573, 2.724, -0.286], [3.145, 5.448, -0.286], [-6.291, 3.632, 0.286], [3.145, 3.632, 0.286], [-3.145, 3.632, 0.286], [-1.573, 6.356, 0.286], [-1.573, 0.908, 0.286], [0.0, 3.632, 0.286], [1.573, 6.356, 0.286], [-6.291, 3.632, 2.252], [3.145, 3.632, 2.252], [-3.145, 3.632, 2.252], [-1.573, 6.356, 2.252], [-1.573, 0.908, 2.252], [0.0, 3.632, 2.252], [1.573, 6.356, 2.252], [-4.718, 2.724, 2.919], [-3.145, 5.448, 2.919], [-1.573, 2.724, 2.919], [0.0, 5.448, 2.919], [0.0, 0.0, 2.919], [1.573, 2.724, 2.919], [3.145, 5.448, 2.919], [-4.718, 2.723, 4.811], [-3.147, 5.449, 4.81], [-1.573, 2.725, 4.819], [0.003, 5.449, 4.813], [0.001, -0.002, 4.813], [1.576, 2.723, 4.816], [3.145, 5.449, 4.812], [-6.288, 3.627, 5.388], [3.149, 3.635, 5.388], [-3.152, 3.636, 5.385], [-1.574, 6.353, 5.384], [-1.572, 0.903, 5.383], [0.005, 3.635, 5.38], [1.575, 6.358, 5.394], [-1.577, 6.35, 7.343], [0.012, 3.639, 7.343], [-3.16, 3.638, 7.348], [3.151, 3.639, 7.351], [-1.576, 0.895, 7.345], [-6.276, 3.622, 7.354], [1.572, 6.361, 7.362], [-1.576, 2.724, 7.943], [1.587, 2.718, 7.987], [-0.008, 5.459, 8.011], [-1.564, 8.164, 8.005], [3.139, 5.45, 8.034], [-3.146, 5.451, 8.033], [-4.71, 2.719, 8.053], [-1.548, 2.734, 9.81], [1.576, 2.735, 9.882], [-0.018, 5.436, 9.913], [-1.551, 8.17, 9.89], [-3.172, 5.454, 9.936], [3.131, 5.449, 9.943], [-4.706, 2.704, 9.972], [0.002, 3.623, 10.331], [-1.551, 0.918, 10.396], [-6.272, 3.638, 10.475], [3.136, 3.644, 10.511], [-1.601, 6.366, 10.533], [-3.108, 3.62, 10.475], [1.536, 6.335, 10.536], [-1.416, 1.293, 12.284], [2.803, 3.633, 12.492], [-1.699, 6.398, 12.494], [0.076, 3.369, 12.562], [1.485, 1.211, 12.427], [-2.548, 3.629, 12.365], [1.248, 5.94, 12.49], [3.3, 5.934, 13.853], [-3.341, 5.226, 13.994], [-0.129, 7.531, 14.026], [2.787, 3.993, 15.334], [-0.508, 4.914, 14.511], [-0.112, 1.594, 14.694], [-4.026, 2.698, 14.622], [5.233, 4.8, 15.755], [1.317, 5.928, 15.996], [2.255, 1.622, 15.841], [-1.819, 3.209, 15.88], [-3.173, 5.153, 16.722], [0.555, 3.564, 16.865], [-0.291, 7.648, 16.838], [3.667, 6.464, 16.865], [5.273, 4.652, 18.31], [1.339, 5.892, 18.46], [2.162, 1.812, 18.353], [-1.757, 3.183, 18.414], [-3.308, 5.066, 19.224], [0.605, 3.59, 19.407], [-0.244, 7.758, 19.366], [3.731, 6.378, 19.414], [2.957, 4.068, 20.332], [-1.025, 5.482, 20.362], [-0.232, 1.354, 20.41], [-4.159, 2.786, 20.308], [5.266, 4.544, 21.341], [1.354, 5.932, 21.191], [2.139, 1.799, 21.282], [-1.824, 3.223, 21.238], [-3.375, 5.021, 22.315], [0.572, 3.668, 22.223], [-0.223, 7.705, 22.304], [3.708, 6.383, 22.283]]}}, {"contact_face": "(10-10)", "contact_strains_percent": [4.0, -1.3], "area_angstrom2": 68.5, "formula": "Al40Ga68N72Pt25", "electron_barrier_eV": 1.82, "hole_barrier_eV": 2.36, "interface_energy_J_per_m2": 1.83, "rough_electron_barrier_at_the_opposite_face_eV": 1.35, "k_mesh": [6, 2, 1], "largest_force_eV_per_angstrom": 0.082, "relaxation_settled": true, "thickest_mixed_layer_angstrom": 0.0, "contact_atoms": 61, "contact_atoms_over_3.6_angstrom_from_the_semiconductors": 41, "structure_from_the_learned_potential": {"lattice_angstrom": [[4.718, 2.724, 0.0], [-6.291, 10.896, 0.0], [-0.465, -0.887, 37.854]], "species": ["Ga", "Ga", "Ga", "Ga", "Pt", "Ga", "Ga", "Pt", "Pt", "Ga", "Ga", "Pt", "Pt", "Pt", "Ga", "Al", "Al", "Al", "Al", "N", "Al", "Al", "N", "N", "N", "N", "N", "N", "Al", "N", "Al", "Ga", "Ga", "Ga", "Ga", "N", "Ga", "Ga", "N", "N", "N", "N", "N", "N", "N", "Ga", "Ga", "Al", "Al", "Al", "Al", "Al", "Al", "Al", "Al", "N", "N", "N", "N", "N", "N", "N", "N", "Ga", "Ga", "Ga", "Ga", "Ga", "Ga", "Ga", "Ga", "N", "N", "N", "N", "N", "N", "N", "N", "Al", "Al", "Al", "Al", "Al", "Al", "Al", "Al", "N", "N", "N", "N", "N", "N", "N", "N", "Ga", "Ga", "Ga", "Ga", "Ga", "Ga", "Ga", "Ga", "N", "N", "N", "N", "N", "N", "N", "N", "Al", "Al", "Al", "Al", "Al", "Al", "Al", "Al", "N", "N", "N", "N", "N", "N", "N", "N", "Ga", "Ga", "Ga", "Ga", "Ga", "Ga", "Ga", "Ga", "N", "N", "N", "N", "N", "N", "N", "N", "Al", "Al", "Al", "Al", "Al", "Al", "Al", "Al", "N", "N", "N", "N", "N", "N", "N", "N", "Ga", "Ga", "Ga", "Pt", "Ga", "Ga", "Ga", "Pt", "Pt", "Pt", "Pt", "Pt", "Ga", "Pt", "Ga", "Ga", "Ga", "Ga", "Ga", "Pt", "Pt", "Pt", "Ga", "Ga", "Ga", "Ga", "Ga", "Ga", "Pt", "Pt", "Pt", "Ga", "Ga", "Ga", "Pt", "Pt", "Pt", "Ga", "Ga", "Ga", "Ga", "Ga", "Ga", "Pt", "Pt", "Pt"], "cartesian_positions_angstrom": [[-1.283, 11.99, -14.985], [0.733, 8.347, -14.938], [2.887, 4.657, -14.95], [0.043, 5.481, -13.735], [-2.198, 4.187, -13.668], [-1.934, 9.115, -13.622], [2.198, 1.96, -13.648], [-4.32, 7.846, -13.394], [-0.093, 0.522, -13.409], [-4.325, 10.229, -12.852], [-2.313, 6.525, -12.824], [-2.212, 11.45, -12.697], [-0.069, 7.699, -12.573], [1.911, 4.275, -12.575], [-0.23, 2.92, -12.823], [0.008, 0.014, -10.604], [-4.698, 8.168, -10.607], [0.059, 5.477, -10.563], [-1.498, 8.142, -10.456], [-0.059, 3.637, -9.955], [1.497, 8.125, -10.415], [-3.092, 10.925, -10.415], [3.188, 3.602, -9.856], [-3.108, 9.061, -9.987], [-4.714, 11.844, -9.989], [-1.594, 6.296, -9.954], [-1.505, 11.84, -9.909], [-0.003, 9.127, -9.855], [1.587, 2.8, -10.463], [1.557, 6.344, -9.827], [-1.649, 2.678, -10.415], [-4.724, 11.811, -7.956], [-3.141, 9.069, -7.956], [-1.542, 11.819, -7.924], [-1.58, 6.336, -7.925], [1.564, 2.724, -7.302], [-0.003, 9.103, -7.887], [1.561, 6.348, -7.862], [-1.572, 2.714, -7.271], [-3.138, 10.899, -7.333], [-1.576, 8.161, -7.301], [-3.153, 5.45, -7.27], [-6.268, 10.897, -7.272], [-4.704, 8.188, -7.271], [-0.016, 5.436, -7.273], [3.165, 3.614, -7.886], [-0.018, 3.632, -7.925], [0.006, 10.903, -5.367], [-3.141, 10.897, -5.397], [1.572, 8.174, -5.364], [-1.575, 8.17, -5.38], [3.148, 5.444, -5.364], [-0.007, 5.443, -5.363], [0.01, -0.002, -5.367], [1.572, 2.719, -5.381], [-1.574, 11.802, -4.822], [-4.71, 11.802, -4.824], [-0.004, 9.081, -4.822], [-3.141, 9.085, -4.823], [1.57, 6.353, -4.819], [-1.575, 6.357, -4.815], [3.146, 3.626, -4.823], [0.002, 3.627, -4.815], [-1.573, 11.804, -2.846], [-4.718, 11.804, -2.846], [0.0, 9.08, -2.846], [-3.145, 9.08, -2.846], [1.573, 6.356, -2.846], [-1.573, 6.356, -2.846], [3.145, 3.632, -2.846], [0.0, 3.632, -2.846], [0.0, 10.896, -2.178], [-3.145, 10.896, -2.178], [1.573, 8.172, -2.178], [-1.573, 8.172, -2.178], [3.145, 5.448, -2.178], [0.0, 5.448, -2.178], [0.0, 0.0, -2.178], [1.573, 2.724, -2.178], [0.0, 10.896, -0.286], [-3.145, 10.896, -0.286], [1.573, 8.172, -0.286], [-1.573, 8.172, -0.286], [3.145, 5.448, -0.286], [0.0, 5.448, -0.286], [0.0, 0.0, -0.286], [1.573, 2.724, -0.286], [-1.573, 11.804, 0.286], [-4.718, 11.804, 0.286], [0.0, 9.08, 0.286], [-3.145, 9.08, 0.286], [1.573, 6.356, 0.286], [-1.573, 6.356, 0.286], [3.145, 3.632, 0.286], [0.0, 3.632, 0.286], [-1.573, 11.804, 2.252], [-4.718, 11.804, 2.252], [0.0, 9.08, 2.252], [-3.145, 9.08, 2.252], [1.573, 6.356, 2.252], [-1.573, 6.356, 2.252], [3.145, 3.632, 2.252], [0.0, 3.632, 2.252], [0.0, 10.896, 2.919], [-3.145, 10.896, 2.919], [1.573, 8.172, 2.919], [-1.573, 8.172, 2.919], [3.145, 5.448, 2.919], [0.0, 5.448, 2.919], [0.0, 0.0, 2.919], [1.573, 2.724, 2.919], [0.006, 10.886, 4.807], [-3.14, 10.889, 4.799], [1.571, 8.171, 4.824], [-1.567, 8.169, 4.816], [3.14, 5.458, 4.807], [0.0, 5.454, 4.816], [0.002, 0.001, 4.802], [1.569, 2.731, 4.799], [-1.565, 11.794, 5.361], [-4.71, 11.808, 5.352], [0.0, 9.074, 5.427], [-3.141, 9.068, 5.392], [1.568, 6.359, 5.427], [-1.574, 6.355, 5.416], [3.141, 3.643, 5.36], [-0.008, 3.641, 5.391], [1.591, 0.92, 7.291], [-1.565, 11.79, 7.302], [3.136, 3.647, 7.302], [-0.013, 3.644, 7.344], [-3.143, 9.064, 7.345], [-1.573, 6.356, 7.377], [1.571, 6.357, 7.401], [-0.001, 9.079, 7.401], [0.005, 0.004, 7.881], [1.567, 2.739, 7.963], [-3.136, 10.886, 7.963], [-1.563, 2.714, 8.049], [-4.723, 8.187, 8.049], [-0.014, 5.448, 8.084], [-1.581, 8.162, 8.084], [-3.136, 5.454, 8.096], [0.024, 0.014, 9.725], [-3.156, 10.909, 9.84], [1.577, 2.709, 9.839], [-1.514, 2.639, 9.94], [-4.763, 8.266, 9.94], [-0.012, 5.424, 9.978], [-1.6, 8.174, 9.978], [-3.115, 5.466, 9.987], [1.546, 0.893, 10.296], [3.173, 3.514, 10.439], [-1.66, 11.888, 10.441], [1.612, 6.323, 10.472], [-0.01, 9.132, 10.471], [-3.155, 9.127, 10.543], [0.034, 3.601, 10.543], [-1.545, 6.373, 10.68], [-2.666, 12.997, 11.987], [1.746, 6.096, 12.333], [-0.143, 9.361, 12.332], [1.46, 0.848, 12.452], [0.326, 3.182, 12.49], [-3.374, 9.592, 12.489], [-1.508, 6.395, 12.763], [3.246, 4.329, 13.36], [-0.926, 11.549, 13.35], [1.23, 7.978, 13.83], [0.461, 5.137, 14.197], [-1.613, 8.722, 14.196], [-5.758, 11.21, 14.633], [-3.401, 12.563, 14.629], [-1.537, 3.816, 14.664], [-3.763, 7.665, 14.657], [-1.911, 10.848, 15.609], [2.151, 3.814, 15.616], [-0.156, 7.17, 15.705], [0.05, 9.706, 16.925], [-1.972, 13.385, 16.926], [2.144, 6.08, 16.939], [-2.46, 8.27, 16.954], [-4.484, 11.938, 16.922], [-0.359, 4.629, 16.961], [-4.832, 9.332, 18.1], [-0.624, 2.032, 18.099], [-2.76, 5.672, 18.114], [-2.593, 10.585, 18.096], [1.576, 3.352, 18.1], [-0.537, 6.956, 18.154], [-2.857, 12.867, 19.31], [1.344, 5.618, 19.358], [-0.761, 9.25, 19.356], [-0.988, 11.528, 20.528], [3.198, 4.244, 20.527], [1.068, 7.892, 20.552], [-3.53, 10.066, 20.523], [0.653, 2.801, 20.511], [-1.463, 6.422, 20.543], [-5.917, 11.113, 21.839], [-1.737, 3.83, 21.759], [-3.825, 7.47, 21.861], [-3.722, 12.388, 21.725], [0.459, 5.098, 21.741], [-1.632, 8.743, 21.762]]}, "structure_relaxed_in_r2scan": {"lattice_angstrom": [[4.718, 2.724, 0.0], [-6.291, 10.896, 0.0], [-0.395, -0.862, 37.93]], "species": ["Ga", "Ga", "Ga", "Ga", "Pt", "Ga", "Ga", "Pt", "Pt", "Ga", "Ga", "Pt", "Pt", "Pt", "Ga", "Al", "Al", "Al", "Al", "N", "Al", "Al", "N", "N", "N", "N", "N", "N", "Al", "N", "Al", "Ga", "Ga", "Ga", "Ga", "N", "Ga", "Ga", "N", "N", "N", "N", "N", "N", "N", "Ga", "Ga", "Al", "Al", "Al", "Al", "Al", "Al", "Al", "Al", "N", "N", "N", "N", "N", "N", "N", "N", "Ga", "Ga", "Ga", "Ga", "Ga", "Ga", "Ga", "Ga", "N", "N", "N", "N", "N", "N", "N", "N", "Al", "Al", "Al", "Al", "Al", "Al", "Al", "Al", "N", "N", "N", "N", "N", "N", "N", "N", "Ga", "Ga", "Ga", "Ga", "Ga", "Ga", "Ga", "Ga", "N", "N", "N", "N", "N", "N", "N", "N", "Al", "Al", "Al", "Al", "Al", "Al", "Al", "Al", "N", "N", "N", "N", "N", "N", "N", "N", "Ga", "Ga", "Ga", "Ga", "Ga", "Ga", "Ga", "Ga", "N", "N", "N", "N", "N", "N", "N", "N", "Al", "Al", "Al", "Al", "Al", "Al", "Al", "Al", "N", "N", "N", "N", "N", "N", "N", "N", "Ga", "Ga", "Ga", "Pt", "Ga", "Ga", "Ga", "Pt", "Pt", "Pt", "Pt", "Pt", "Ga", "Pt", "Ga", "Ga", "Ga", "Ga", "Ga", "Pt", "Pt", "Pt", "Ga", "Ga", "Ga", "Ga", "Ga", "Ga", "Pt", "Pt", "Pt", "Ga", "Ga", "Ga", "Pt", "Pt", "Pt", "Ga", "Ga", "Ga", "Ga", "Ga", "Ga", "Pt", "Pt", "Pt"], "cartesian_positions_angstrom": [[-1.361, 11.968, -15.068], [0.611, 8.322, -15.03], [2.769, 4.575, -15.034], [-0.043, 5.44, -13.811], [-2.282, 4.158, -13.91], [-2.04, 9.075, -13.705], [2.098, 1.921, -13.746], [-4.397, 7.816, -13.554], [-0.166, 0.501, -13.583], [-4.464, 10.168, -12.828], [-2.428, 6.445, -12.854], [-2.323, 11.411, -12.789], [-0.156, 7.658, -12.642], [1.819, 4.24, -12.633], [-0.373, 2.882, -12.857], [0.02, 0.01, -10.567], [-4.694, 8.181, -10.58], [0.065, 5.47, -10.562], [-1.476, 8.125, -10.49], [-0.04, 3.649, -9.894], [1.524, 8.153, -10.443], [-3.093, 10.926, -10.471], [3.2, 3.603, -9.855], [-3.091, 9.064, -9.989], [-4.704, 11.856, -9.986], [-1.566, 6.307, -9.902], [-1.509, 11.835, -9.901], [0.009, 9.138, -9.86], [1.581, 2.83, -10.494], [1.579, 6.359, -9.852], [-1.616, 2.681, -10.443], [-4.716, 11.821, -7.979], [-3.129, 9.071, -7.981], [-1.543, 11.818, -7.937], [-1.567, 6.338, -7.933], [1.572, 2.725, -7.286], [0.005, 9.102, -7.91], [1.571, 6.353, -7.898], [-1.571, 2.717, -7.26], [-3.136, 10.899, -7.325], [-1.569, 8.168, -7.29], [-3.147, 5.451, -7.262], [-6.26, 10.9, -7.27], [-4.696, 8.192, -7.272], [-0.001, 5.445, -7.257], [3.168, 3.62, -7.906], [-0.012, 3.639, -7.929], [0.009, 10.905, -5.378], [-3.141, 10.897, -5.404], [1.574, 8.175, -5.371], [-1.572, 8.174, -5.386], [3.149, 5.446, -5.37], [0.001, 5.447, -5.367], [0.013, 0.001, -5.377], [1.576, 2.721, -5.384], [-1.571, 11.803, -4.818], [-4.707, 11.804, -4.814], [0.0, 9.084, -4.813], [-3.139, 9.087, -4.814], [1.576, 6.357, -4.806], [-1.571, 6.36, -4.807], [3.151, 3.628, -4.812], [0.005, 3.63, -4.807], [-1.573, 11.804, -2.846], [-4.718, 11.804, -2.846], [0.0, 9.08, -2.846], [-3.145, 9.08, -2.846], [1.573, 6.356, -2.846], [-1.573, 6.356, -2.846], [3.145, 3.632, -2.846], [0.0, 3.632, -2.846], [0.0, 10.896, -2.178], [-3.145, 10.896, -2.178], [1.573, 8.172, -2.178], [-1.573, 8.172, -2.178], [3.145, 5.448, -2.178], [0.0, 5.448, -2.178], [0.0, 0.0, -2.178], [1.573, 2.724, -2.178], [0.0, 10.896, -0.286], [-3.145, 10.896, -0.286], [1.573, 8.172, -0.286], [-1.573, 8.172, -0.286], [3.145, 5.448, -0.286], [0.0, 5.448, -0.286], [0.0, 0.0, -0.286], [1.573, 2.724, -0.286], [-1.573, 11.804, 0.286], [-4.718, 11.804, 0.286], [0.0, 9.08, 0.286], [-3.145, 9.08, 0.286], [1.573, 6.356, 0.286], [-1.573, 6.356, 0.286], [3.145, 3.632, 0.286], [0.0, 3.632, 0.286], [-1.573, 11.804, 2.252], [-4.718, 11.804, 2.252], [0.0, 9.08, 2.252], [-3.145, 9.08, 2.252], [1.573, 6.356, 2.252], [-1.573, 6.356, 2.252], [3.145, 3.632, 2.252], [0.0, 3.632, 2.252], [0.0, 10.896, 2.919], [-3.145, 10.896, 2.919], [1.573, 8.172, 2.919], [-1.573, 8.172, 2.919], [3.145, 5.448, 2.919], [0.0, 5.448, 2.919], [0.0, 0.0, 2.919], [1.573, 2.724, 2.919], [0.007, 10.884, 4.811], [-3.14, 10.888, 4.803], [1.572, 8.171, 4.83], [-1.566, 8.168, 4.822], [3.139, 5.459, 4.811], [0.0, 5.455, 4.822], [0.002, 0.001, 4.806], [1.569, 2.732, 4.803], [-1.563, 11.793, 5.353], [-4.708, 11.81, 5.343], [0.003, 9.074, 5.426], [-3.14, 9.067, 5.386], [1.569, 6.36, 5.427], [-1.573, 6.355, 5.418], [3.141, 3.645, 5.353], [-0.008, 3.643, 5.386], [1.592, 0.918, 7.29], [-1.563, 11.786, 7.3], [3.136, 3.647, 7.301], [-0.012, 3.646, 7.348], [-3.138, 9.062, 7.347], [-1.57, 6.356, 7.389], [1.575, 6.359, 7.411], [0.005, 9.079, 7.411], [0.005, 0.002, 7.859], [1.567, 2.737, 7.943], [-3.136, 10.884, 7.944], [-1.559, 2.713, 8.039], [-4.718, 8.188, 8.038], [-0.007, 5.448, 8.081], [-1.575, 8.164, 8.079], [-3.132, 5.454, 8.101], [0.024, 0.01, 9.712], [-3.158, 10.916, 9.834], [1.582, 2.7, 9.832], [-1.505, 2.627, 9.943], [-4.765, 8.278, 9.942], [-0.002, 5.422, 9.988], [-1.595, 8.181, 9.986], [-3.107, 5.468, 10.012], [1.544, 0.891, 10.262], [3.175, 3.504, 10.404], [-1.664, 11.891, 10.407], [1.628, 6.318, 10.475], [-0.003, 9.145, 10.47], [-3.15, 9.136, 10.53], [0.045, 3.597, 10.53], [-1.532, 6.378, 10.675], [-2.663, 13.018, 11.989], [1.781, 6.071, 12.336], [-0.142, 9.405, 12.328], [1.442, 0.832, 12.432], [0.308, 3.194, 12.49], [-3.361, 9.576, 12.487], [-1.495, 6.401, 12.778], [3.275, 4.344, 13.392], [-0.9, 11.573, 13.35], [1.222, 7.976, 13.778], [0.464, 5.156, 14.178], [-1.587, 8.727, 14.176], [-5.739, 11.222, 14.637], [-3.375, 12.586, 14.569], [-1.544, 3.837, 14.646], [-3.746, 7.663, 14.62], [-1.943, 10.866, 15.598], [2.129, 3.78, 15.62], [-0.161, 7.168, 15.685], [0.035, 9.674, 16.832], [-1.988, 13.386, 16.905], [2.117, 6.091, 16.88], [-2.473, 8.265, 16.926], [-4.476, 11.944, 16.873], [-0.362, 4.63, 16.927], [-4.868, 9.315, 18.073], [-0.653, 2.019, 18.095], [-2.798, 5.658, 18.089], [-2.612, 10.564, 18.065], [1.551, 3.346, 18.077], [-0.572, 6.944, 18.126], [-2.864, 12.868, 19.275], [1.313, 5.603, 19.328], [-0.784, 9.239, 19.323], [-1.033, 11.507, 20.513], [3.159, 4.234, 20.519], [1.03, 7.873, 20.524], [-3.557, 10.048, 20.494], [0.645, 2.794, 20.489], [-1.475, 6.422, 20.536], [-5.958, 11.103, 21.811], [-1.75, 3.827, 21.686], [-3.865, 7.45, 21.826], [-3.745, 12.357, 21.692], [0.445, 5.09, 21.738], [-1.678, 8.743, 21.766]]}}, {"contact_face": "(10-10)", "contact_strains_percent": [4.0, -1.3], "area_angstrom2": 68.5, "formula": "Al40Ga68N72Pt24", "electron_barrier_eV": 1.7, "hole_barrier_eV": 2.48, "interface_energy_J_per_m2": 1.84, "rough_electron_barrier_at_the_opposite_face_eV": 1.2, "k_mesh": [6, 2, 1], "largest_force_eV_per_angstrom": 0.09, "relaxation_settled": true, "thickest_mixed_layer_angstrom": 0.0, "contact_atoms": 60, "contact_atoms_over_3.6_angstrom_from_the_semiconductors": 41, "structure_from_the_learned_potential": {"lattice_angstrom": [[4.718, 2.724, 0.0], [-6.291, 10.896, 0.0], [2.024, -5.21, 37.61]], "species": ["Ga", "Ga", "Ga", "Ga", "Ga", "Pt", "Ga", "Pt", "Pt", "Ga", "Pt", "Ga", "Pt", "Pt", "Ga", "Al", "Al", "Al", "N", "Al", "Al", "Al", "N", "N", "N", "N", "N", "N", "Al", "Al", "N", "Ga", "Ga", "Ga", "Ga", "Ga", "N", "N", "Ga", "N", "N", "N", "N", "N", "N", "Ga", "Ga", "Al", "Al", "Al", "Al", "Al", "Al", "Al", "Al", "N", "N", "N", "N", "N", "N", "N", "N", "Ga", "Ga", "Ga", "Ga", "Ga", "Ga", "Ga", "Ga", "N", "N", "N", "N", "N", "N", "N", "N", "Al", "Al", "Al", "Al", "Al", "Al", "Al", "Al", "N", "N", "N", "N", "N", "N", "N", "N", "Ga", "Ga", "Ga", "Ga", "Ga", "Ga", "Ga", "Ga", "N", "N", "N", "N", "N", "N", "N", "N", "Al", "Al", "Al", "Al", "Al", "Al", "Al", "Al", "N", "N", "N", "N", "N", "N", "N", "N", "Ga", "Ga", "Ga", "Ga", "Ga", "Ga", "Ga", "Ga", "N", "N", "N", "N", "N", "N", "N", "N", "Al", "Al", "Al", "Al", "Al", "Al", "Al", "Al", "N", "N", "N", "N", "N", "N", "N", "N", "Ga", "Ga", "Ga", "Ga", "Ga", "Ga", "Pt", "Pt", "Pt", "Pt", "Pt", "Pt", "Ga", "Ga", "Ga", "Ga", "Ga", "Ga", "Pt", "Pt", "Pt", "Ga", "Ga", "Ga", "Pt", "Pt", "Pt", "Ga", "Ga", "Ga", "Ga", "Ga", "Ga", "Pt", "Pt", "Pt", "Ga", "Ga", "Ga", "Pt", "Pt", "Pt", "Ga", "Ga", "Ga"], "cartesian_positions_angstrom": [[-1.68, 4.226, -15.018], [0.5, 0.692, -14.936], [-3.658, 7.879, -14.981], [-2.995, 10.762, -13.761], [-0.982, 7.108, -13.657], [-0.701, 12.038, -13.724], [1.203, 3.383, -13.676], [1.384, 8.392, -13.395], [3.459, 4.824, -13.465], [3.609, 2.418, -12.854], [-0.69, 4.773, -12.759], [1.417, 6.023, -12.795], [-2.876, 8.502, -12.627], [1.437, 1.078, -12.512], [-0.646, 9.686, -12.856], [-3.12, 5.489, -10.689], [-1.5, 2.709, -10.641], [-3.2, 10.921, -10.463], [0.004, 9.087, -9.99], [-0.035, 5.41, -10.441], [1.59, 2.635, -10.417], [-6.218, 10.93, -10.401], [-3.164, 9.138, -9.813], [1.594, 6.355, -10.074], [3.151, 3.626, -9.961], [-1.576, 11.802, -9.972], [-1.589, 6.373, -9.934], [0.031, 3.583, -9.911], [-1.628, 8.2, -10.431], [-4.67, 8.217, -10.479], [-4.696, 11.784, -9.702], [1.585, 6.361, -7.998], [-1.582, 6.356, -7.944], [3.141, 3.64, -7.932], [0.003, 3.616, -7.922], [-1.575, 11.796, -7.919], [-1.56, 8.168, -7.296], [-4.726, 8.157, -7.288], [1.58, 0.903, -7.773], [0.011, 5.453, -7.336], [3.136, 5.453, -7.308], [1.572, 8.161, -7.319], [4.694, 2.711, -7.266], [1.578, 2.745, -7.257], [-3.12, 10.898, -7.226], [-3.149, 9.093, -7.848], [0.01, 9.073, -7.958], [-0.001, 10.886, -5.37], [-3.132, 10.893, -5.334], [1.574, 8.165, -5.392], [-1.562, 8.165, -5.379], [3.14, 5.454, -5.384], [0.004, 5.452, -5.402], [-0.011, -0.005, -5.356], [1.573, 2.739, -5.355], [-1.564, 11.802, -4.803], [-4.72, 11.806, -4.821], [0.006, 9.073, -4.823], [-3.141, 9.068, -4.82], [1.569, 6.355, -4.83], [-1.572, 6.349, -4.836], [3.145, 3.641, -4.813], [-0.007, 3.64, -4.828], [-1.573, 11.804, -2.846], [-4.718, 11.804, -2.846], [0.0, 9.08, -2.846], [-3.145, 9.08, -2.846], [1.573, 6.356, -2.846], [-1.573, 6.356, -2.846], [3.145, 3.632, -2.846], [0.0, 3.632, -2.846], [0.0, 10.896, -2.178], [-3.145, 10.896, -2.178], [1.573, 8.172, -2.178], [-1.573, 8.172, -2.178], [3.145, 5.448, -2.178], [0.0, 5.448, -2.178], [0.0, 0.0, -2.178], [1.573, 2.724, -2.178], [0.0, 10.896, -0.286], [-3.145, 10.896, -0.286], [1.573, 8.172, -0.286], [-1.573, 8.172, -0.286], [3.145, 5.448, -0.286], [0.0, 5.448, -0.286], [0.0, 0.0, -0.286], [1.573, 2.724, -0.286], [-1.573, 11.804, 0.286], [-4.718, 11.804, 0.286], [0.0, 9.08, 0.286], [-3.145, 9.08, 0.286], [1.573, 6.356, 0.286], [-1.573, 6.356, 0.286], [3.145, 3.632, 0.286], [0.0, 3.632, 0.286], [-1.573, 11.804, 2.252], [-4.718, 11.804, 2.252], [0.0, 9.08, 2.252], [-3.145, 9.08, 2.252], [1.573, 6.356, 2.252], [-1.573, 6.356, 2.252], [3.145, 3.632, 2.252], [0.0, 3.632, 2.252], [0.0, 10.896, 2.919], [-3.145, 10.896, 2.919], [1.573, 8.172, 2.919], [-1.573, 8.172, 2.919], [3.145, 5.448, 2.919], [0.0, 5.448, 2.919], [0.0, 0.0, 2.919], [1.573, 2.724, 2.919], [0.004, 10.898, 4.803], [-3.142, 10.895, 4.811], [1.573, 8.172, 4.81], [-1.572, 8.175, 4.811], [3.143, 5.446, 4.81], [0.002, 5.448, 4.804], [0.0, 0.0, 4.811], [1.574, 2.725, 4.804], [-1.567, 11.802, 5.387], [-4.718, 11.809, 5.385], [0.002, 9.086, 5.386], [-3.148, 9.079, 5.396], [1.57, 6.352, 5.398], [-1.568, 6.353, 5.384], [3.141, 3.632, 5.399], [-0.001, 3.631, 5.392], [-1.567, 6.354, 7.333], [1.573, 0.916, 7.334], [-0.002, 3.631, 7.34], [-1.556, 11.796, 7.34], [0.001, 9.101, 7.34], [1.566, 6.354, 7.356], [-3.154, 9.077, 7.358], [3.139, 3.629, 7.357], [-1.563, 8.169, 7.992], [-3.146, 5.455, 7.995], [0.004, -0.002, 7.995], [-3.145, 10.908, 7.995], [3.15, 5.453, 8.032], [-4.718, 8.174, 8.072], [-0.008, 5.434, 8.05], [1.556, 2.726, 8.052], [-1.549, 13.573, 9.863], [-1.524, 8.189, 9.861], [-3.175, 5.494, 9.863], [-3.109, 10.931, 9.865], [-1.559, 2.733, 9.906], [-0.026, 5.434, 9.933], [1.546, 2.708, 9.936], [-0.01, 10.892, 10.009], [3.156, 3.623, 10.41], [1.569, 6.372, 10.411], [-3.098, 9.107, 10.421], [0.008, 9.068, 10.511], [-1.582, 11.818, 10.514], [-1.602, 6.37, 10.481], [-4.724, 11.771, 10.486], [-0.012, 3.628, 10.625], [3.382, 3.453, 12.265], [1.526, 6.652, 12.267], [-2.729, 9.312, 12.271], [-1.798, 6.692, 12.406], [-4.552, 11.433, 12.415], [0.034, 3.664, 12.681], [-2.075, 11.96, 12.825], [-0.122, 8.582, 12.83], [1.986, 4.782, 13.788], [-1.864, 4.897, 14.124], [0.155, 1.418, 14.126], [-4.08, 8.567, 14.179], [-1.704, 9.928, 14.417], [2.475, 2.246, 14.413], [0.034, 6.476, 14.425], [-3.743, 6.314, 15.224], [-1.256, 2.932, 15.603], [-5.867, 9.976, 15.23], [-0.87, 10.423, 16.725], [1.205, 6.799, 16.635], [3.308, 3.139, 16.615], [-3.121, 9.128, 16.557], [-1.012, 5.512, 16.739], [1.095, 1.858, 16.729], [-2.944, 6.825, 17.772], [-0.796, 3.199, 18.006], [-5.038, 10.425, 17.773], [-0.738, 8.117, 17.846], [1.412, 4.47, 17.847], [-2.819, 11.69, 17.834], [-2.75, 4.535, 19.064], [-0.598, 0.852, 19.063], [-4.738, 8.196, 19.086], [0.155, 8.612, 20.28], [2.303, 4.972, 20.272], [-1.96, 12.22, 20.251], [-2.029, 7.339, 20.211], [0.119, 3.732, 20.348], [-4.14, 10.96, 20.232], [-1.839, 5.064, 21.444], [0.27, 1.374, 21.504], [-3.929, 8.648, 21.474], [0.37, 6.308, 21.493], [2.461, 2.663, 21.584], [-1.736, 9.914, 21.559]]}, "structure_relaxed_in_r2scan": {"lattice_angstrom": [[4.718, 2.724, 0.0], [-6.291, 10.896, 0.0], [1.987, -5.334, 37.662]], "species": ["Ga", "Ga", "Ga", "Ga", "Ga", "Pt", "Ga", "Pt", "Pt", "Ga", "Pt", "Ga", "Pt", "Pt", "Ga", "Al", "Al", "Al", "N", "Al", "Al", "Al", "N", "N", "N", "N", "N", "N", "Al", "Al", "N", "Ga", "Ga", "Ga", "Ga", "Ga", "N", "N", "Ga", "N", "N", "N", "N", "N", "N", "Ga", "Ga", "Al", "Al", "Al", "Al", "Al", "Al", "Al", "Al", "N", "N", "N", "N", "N", "N", "N", "N", "Ga", "Ga", "Ga", "Ga", "Ga", "Ga", "Ga", "Ga", "N", "N", "N", "N", "N", "N", "N", "N", "Al", "Al", "Al", "Al", "Al", "Al", "Al", "Al", "N", "N", "N", "N", "N", "N", "N", "N", "Ga", "Ga", "Ga", "Ga", "Ga", "Ga", "Ga", "Ga", "N", "N", "N", "N", "N", "N", "N", "N", "Al", "Al", "Al", "Al", "Al", "Al", "Al", "Al", "N", "N", "N", "N", "N", "N", "N", "N", "Ga", "Ga", "Ga", "Ga", "Ga", "Ga", "Ga", "Ga", "N", "N", "N", "N", "N", "N", "N", "N", "Al", "Al", "Al", "Al", "Al", "Al", "Al", "Al", "N", "N", "N", "N", "N", "N", "N", "N", "Ga", "Ga", "Ga", "Ga", "Ga", "Ga", "Pt", "Pt", "Pt", "Pt", "Pt", "Pt", "Ga", "Ga", "Ga", "Ga", "Ga", "Ga", "Pt", "Pt", "Pt", "Ga", "Ga", "Ga", "Pt", "Pt", "Pt", "Ga", "Ga", "Ga", "Ga", "Ga", "Ga", "Pt", "Pt", "Pt", "Ga", "Ga", "Ga", "Pt", "Pt", "Pt", "Ga", "Ga", "Ga"], "cartesian_positions_angstrom": [[-1.663, 4.331, -15.046], [0.52, 0.846, -15.012], [-3.617, 7.935, -15.009], [-2.926, 10.881, -13.853], [-0.914, 7.263, -13.699], [-0.65, 12.179, -13.934], [1.271, 3.495, -13.73], [1.418, 8.508, -13.41], [3.505, 4.919, -13.503], [3.717, 2.501, -12.833], [-0.62, 4.912, -12.831], [1.494, 6.139, -12.818], [-2.793, 8.642, -12.684], [1.508, 1.192, -12.624], [-0.581, 9.913, -12.816], [-3.125, 5.485, -10.672], [-1.514, 2.693, -10.624], [-3.197, 10.899, -10.501], [0.008, 9.046, -9.932], [-0.026, 5.408, -10.485], [1.592, 2.617, -10.466], [-6.257, 10.903, -10.428], [-3.18, 9.112, -9.821], [1.596, 6.353, -10.036], [3.133, 3.624, -9.932], [-1.589, 11.782, -9.932], [-1.585, 6.373, -9.94], [0.03, 3.578, -9.927], [-1.627, 8.206, -10.472], [-4.701, 8.164, -10.44], [-4.713, 11.757, -9.743], [1.582, 6.352, -8.012], [-1.585, 6.349, -7.968], [3.131, 3.63, -7.948], [0.001, 3.607, -7.954], [-1.588, 11.785, -7.933], [-1.572, 8.155, -7.28], [-4.734, 8.146, -7.276], [1.57, 0.888, -7.827], [0.006, 5.443, -7.329], [3.136, 5.446, -7.3], [1.576, 8.149, -7.301], [4.688, 2.702, -7.261], [1.569, 2.728, -7.257], [-3.135, 10.886, -7.224], [-3.157, 9.08, -7.875], [0.004, 9.051, -7.954], [-0.006, 10.88, -5.376], [-3.141, 10.888, -5.346], [1.574, 8.158, -5.395], [-1.57, 8.157, -5.382], [3.138, 5.447, -5.393], [0.001, 5.444, -5.41], [-0.015, -0.01, -5.367], [1.567, 2.729, -5.368], [-1.57, 11.797, -4.797], [-4.725, 11.8, -4.809], [0.002, 9.067, -4.814], [-3.147, 9.065, -4.809], [1.567, 6.348, -4.819], [-1.573, 6.343, -4.821], [3.141, 3.634, -4.806], [-0.009, 3.633, -4.818], [-1.573, 11.804, -2.846], [-4.718, 11.804, -2.846], [0.0, 9.08, -2.846], [-3.145, 9.08, -2.846], [1.573, 6.356, -2.846], [-1.573, 6.356, -2.846], [3.145, 3.632, -2.846], [0.0, 3.632, -2.846], [0.0, 10.896, -2.178], [-3.145, 10.896, -2.178], [1.573, 8.172, -2.178], [-1.573, 8.172, -2.178], [3.145, 5.448, -2.178], [0.0, 5.448, -2.178], [0.0, 0.0, -2.178], [1.573, 2.724, -2.178], [0.0, 10.896, -0.286], [-3.145, 10.896, -0.286], [1.573, 8.172, -0.286], [-1.573, 8.172, -0.286], [3.145, 5.448, -0.286], [0.0, 5.448, -0.286], [0.0, 0.0, -0.286], [1.573, 2.724, -0.286], [-1.573, 11.804, 0.286], [-4.718, 11.804, 0.286], [0.0, 9.08, 0.286], [-3.145, 9.08, 0.286], [1.573, 6.356, 0.286], [-1.573, 6.356, 0.286], [3.145, 3.632, 0.286], [0.0, 3.632, 0.286], [-1.573, 11.804, 2.252], [-4.718, 11.804, 2.252], [0.0, 9.08, 2.252], [-3.145, 9.08, 2.252], [1.573, 6.356, 2.252], [-1.573, 6.356, 2.252], [3.145, 3.632, 2.252], [0.0, 3.632, 2.252], [0.0, 10.896, 2.919], [-3.145, 10.896, 2.919], [1.573, 8.172, 2.919], [-1.573, 8.172, 2.919], [3.145, 5.448, 2.919], [0.0, 5.448, 2.919], [0.0, 0.0, 2.919], [1.573, 2.724, 2.919], [0.002, 10.9, 4.808], [-3.144, 10.897, 4.814], [1.572, 8.172, 4.816], [-1.573, 8.176, 4.814], [3.141, 5.448, 4.817], [0.001, 5.448, 4.81], [-0.003, 0.002, 4.816], [1.571, 2.728, 4.81], [-1.569, 11.805, 5.379], [-4.719, 11.812, 5.378], [0.001, 9.086, 5.378], [-3.147, 9.082, 5.386], [1.569, 6.352, 5.397], [-1.568, 6.355, 5.378], [3.138, 3.634, 5.397], [-0.003, 3.633, 5.393], [-1.566, 6.357, 7.334], [1.572, 0.92, 7.334], [-0.006, 3.633, 7.352], [-1.557, 11.799, 7.34], [-0.0, 9.104, 7.34], [1.564, 6.354, 7.364], [-3.154, 9.08, 7.354], [3.135, 3.632, 7.365], [-1.565, 8.172, 7.977], [-3.145, 5.458, 7.976], [0.005, 0.003, 7.977], [-3.146, 10.91, 7.979], [3.146, 5.453, 8.031], [-4.716, 8.179, 8.043], [-0.011, 5.439, 8.045], [1.555, 2.726, 8.046], [-1.544, 13.575, 9.856], [-1.53, 8.19, 9.862], [-3.176, 5.505, 9.855], [-3.116, 10.934, 9.864], [-1.568, 2.734, 9.923], [-0.037, 5.44, 9.946], [1.54, 2.705, 9.949], [-0.012, 10.896, 9.989], [3.16, 3.616, 10.401], [1.56, 6.388, 10.401], [-3.105, 9.11, 10.403], [0.003, 9.077, 10.464], [-1.58, 11.817, 10.466], [-1.61, 6.38, 10.483], [-4.723, 11.769, 10.487], [-0.019, 3.628, 10.616], [3.402, 3.407, 12.256], [1.498, 6.702, 12.257], [-2.759, 9.312, 12.264], [-1.86, 6.709, 12.432], [-4.567, 11.382, 12.439], [0.019, 3.655, 12.683], [-2.027, 11.935, 12.766], [-0.124, 8.636, 12.766], [1.99, 4.791, 13.689], [-1.844, 4.87, 14.123], [0.135, 1.441, 14.125], [-4.085, 8.557, 14.153], [-1.72, 9.912, 14.424], [2.482, 2.236, 14.374], [0.021, 6.502, 14.379], [-3.732, 6.329, 15.223], [-1.345, 2.878, 15.601], [-5.847, 9.972, 15.221], [-0.85, 10.426, 16.695], [1.209, 6.823, 16.575], [3.341, 3.125, 16.565], [-3.13, 9.112, 16.542], [-1.006, 5.506, 16.707], [1.106, 1.859, 16.705], [-2.932, 6.824, 17.789], [-0.776, 3.192, 17.966], [-5.024, 10.431, 17.775], [-0.724, 8.124, 17.837], [1.439, 4.485, 17.834], [-2.789, 11.694, 17.831], [-2.721, 4.532, 19.034], [-0.578, 0.857, 19.061], [-4.738, 8.193, 19.08], [0.178, 8.599, 20.263], [2.31, 4.976, 20.268], [-1.923, 12.234, 20.262], [-2.038, 7.33, 20.218], [0.119, 3.692, 20.332], [-4.125, 10.971, 20.224], [-1.826, 5.035, 21.432], [0.297, 1.362, 21.535], [-3.927, 8.68, 21.477], [0.374, 6.291, 21.419], [2.491, 2.674, 21.576], [-1.703, 9.919, 21.552]]}}, {"contact_face": "(0001)", "contact_strains_percent": [-2.0, -2.0], "area_angstrom2": 60.0, "formula": "Al35Ga64N63Pt25", "electron_barrier_eV": 2.28, "hole_barrier_eV": 1.91, "interface_energy_J_per_m2": 2.05, "rough_electron_barrier_at_the_opposite_face_eV": 1.43, "k_mesh": [4, 4, 1], "largest_force_eV_per_angstrom": 0.042, "relaxation_settled": true, "thickest_mixed_layer_angstrom": 0.0, "contact_atoms": 61, "contact_atoms_over_3.6_angstrom_from_the_semiconductors": 47, "structure_from_the_learned_potential": {"lattice_angstrom": [[6.291, 5.448, 0.0], [-7.864, 2.724, 0.0], [-0.352, 2.139, 40.266]], "species": ["Pt", "Pt", "Pt", "Pt", "Ga", "Ga", "Ga", "Ga", "Pt", "Pt", "Pt", "Pt", "Ga", "Ga", "Ga", "Ga", "Al", "Al", "Al", "N", "N", "N", "Al", "N", "N", "N", "N", "Al", "Al", "Al", "Ga", "N", "N", "N", "Ga", "Ga", "Ga", "N", "N", "N", "N", "Ga", "Ga", "Ga", "Al", "Al", "Al", "Al", "Al", "Al", "Al", "N", "N", "N", "N", "N", "N", "N", "Ga", "Ga", "Ga", "Ga", "Ga", "Ga", "Ga", "N", "N", "N", "N", "N", "N", "N", "Al", "Al", "Al", "Al", "Al", "Al", "Al", "N", "N", "N", "N", "N", "N", "N", "Ga", "Ga", "Ga", "Ga", "Ga", "Ga", "Ga", "N", "N", "N", "N", "N", "N", "N", "Al", "Al", "Al", "Al", "Al", "Al", "Al", "N", "N", "N", "N", "N", "N", "N", "Ga", "Ga", "Ga", "Ga", "Ga", "Ga", "Ga", "N", "N", "N", "N", "N", "N", "N", "Al", "Al", "Al", "Al", "Al", "Al", "Al", "N", "N", "N", "N", "N", "N", "N", "Ga", "Ga", "Pt", "Ga", "Ga", "Ga", "Pt", "Pt", "Pt", "Ga", "Pt", "Ga", "Ga", "Pt", "Pt", "Pt", "Pt", "Ga", "Ga", "Ga", "Ga", "Ga", "Ga", "Ga", "Ga", "Pt", "Pt", "Pt", "Pt", "Ga", "Ga", "Ga", "Ga", "Pt", "Pt", "Pt", "Pt", "Ga", "Ga", "Ga", "Ga", "Ga", "Ga", "Ga", "Ga"], "cartesian_positions_angstrom": [[-4.771, 5.42, -15.561], [-3.811, 1.471, -15.534], [-0.901, 4.252, -15.529], [-1.578, 8.243, -15.608], [-3.203, 3.722, -14.403], [0.636, 2.295, -14.664], [4.029, 4.982, -14.664], [0.019, 6.58, -14.643], [1.56, 4.611, -14.072], [-5.352, 2.986, -13.047], [-1.491, 2.199, -13.148], [-2.705, 5.926, -13.096], [-0.053, 0.088, -12.919], [2.546, 6.543, -12.784], [-0.624, 4.51, -12.788], [2.727, 2.773, -12.798], [-4.762, 2.742, -10.581], [-3.102, 5.486, -10.606], [-1.564, 2.673, -10.627], [0.008, 3.582, -9.919], [1.533, 6.366, -9.909], [3.177, 3.659, -9.918], [0.008, -0.007, -10.34], [-3.141, 3.635, -10.048], [-1.57, 6.354, -9.86], [-6.29, 3.629, -9.852], [-1.57, 0.906, -9.876], [-0.03, 5.419, -10.372], [3.139, 5.487, -10.378], [1.611, 2.702, -10.366], [-3.142, 3.632, -8.017], [-0.001, 5.436, -7.287], [3.141, 5.451, -7.289], [1.58, 2.728, -7.286], [-1.572, 0.922, -7.894], [-1.584, 6.347, -7.884], [-6.277, 3.623, -7.878], [-1.589, 2.737, -7.291], [-4.693, 2.729, -7.29], [-3.149, 5.424, -7.29], [-0.002, -0.001, -7.271], [1.562, 6.366, -7.902], [-0.006, 3.612, -7.908], [3.164, 3.634, -7.906], [-4.706, 2.726, -5.375], [-3.147, 5.437, -5.375], [-1.579, 2.73, -5.376], [0.002, 5.445, -5.37], [0.001, -0.001, -5.362], [1.576, 2.726, -5.37], [3.146, 5.448, -5.372], [-6.286, 3.63, -4.824], [3.148, 3.631, -4.822], [-3.144, 3.631, -4.811], [-1.575, 6.351, -4.824], [-1.574, 0.911, -4.823], [-0.001, 3.629, -4.822], [1.573, 6.356, -4.823], [-6.291, 3.632, -2.846], [3.145, 3.632, -2.846], [-3.145, 3.632, -2.846], [-1.573, 6.356, -2.846], [-1.573, 0.908, -2.846], [0.0, 3.632, -2.846], [1.573, 6.356, -2.846], [-4.718, 2.724, -2.178], [-3.145, 5.448, -2.178], [-1.573, 2.724, -2.178], [0.0, 5.448, -2.178], [0.0, 0.0, -2.178], [1.573, 2.724, -2.178], [3.145, 5.448, -2.178], [-4.718, 2.724, -0.286], [-3.145, 5.448, -0.286], [-1.573, 2.724, -0.286], [0.0, 5.448, -0.286], [0.0, 0.0, -0.286], [1.573, 2.724, -0.286], [3.145, 5.448, -0.286], [-6.291, 3.632, 0.286], [3.145, 3.632, 0.286], [-3.145, 3.632, 0.286], [-1.573, 6.356, 0.286], [-1.573, 0.908, 0.286], [0.0, 3.632, 0.286], [1.573, 6.356, 0.286], [-6.291, 3.632, 2.252], [3.145, 3.632, 2.252], [-3.145, 3.632, 2.252], [-1.573, 6.356, 2.252], [-1.573, 0.908, 2.252], [0.0, 3.632, 2.252], [1.573, 6.356, 2.252], [-4.718, 2.724, 2.919], [-3.145, 5.448, 2.919], [-1.573, 2.724, 2.919], [0.0, 5.448, 2.919], [0.0, 0.0, 2.919], [1.573, 2.724, 2.919], [3.145, 5.448, 2.919], [-4.717, 2.724, 4.811], [-3.143, 5.45, 4.811], [-1.572, 2.724, 4.809], [-0.0, 5.446, 4.81], [-0.0, 0.002, 4.814], [1.576, 2.726, 4.814], [3.147, 5.448, 4.808], [-6.291, 3.632, 5.384], [3.15, 3.636, 5.391], [-3.143, 3.632, 5.386], [-1.571, 6.355, 5.389], [-1.577, 0.91, 5.394], [-0.002, 3.63, 5.392], [1.573, 6.352, 5.384], [1.576, 6.348, 7.338], [-3.14, 3.637, 7.341], [-0.0, 3.628, 7.353], [-1.587, 0.913, 7.357], [-1.572, 6.355, 7.348], [-6.294, 3.632, 7.344], [3.155, 3.644, 7.355], [-4.71, 2.717, 7.987], [6.277, 5.449, 8.001], [-3.141, 5.445, 8.02], [0.005, 5.446, 8.022], [1.582, 2.73, 7.997], [3.136, 5.458, 8.052], [-1.577, 2.729, 8.045], [-4.722, 2.721, 9.86], [0.001, 0.009, 9.888], [0.011, 5.454, 9.905], [-3.149, 5.457, 9.916], [-1.599, 2.725, 9.937], [3.124, 5.447, 9.963], [1.626, 2.709, 9.883], [-6.281, 3.62, 10.359], [-1.558, 6.352, 10.455], [3.157, 3.642, 10.472], [-3.174, 3.636, 10.511], [-1.582, 0.913, 10.512], [1.548, 6.379, 10.534], [0.026, 3.614, 10.454], [-1.591, 6.515, 12.416], [-3.717, 3.829, 12.427], [-6.547, 3.53, 12.517], [1.211, 6.805, 12.458], [0.262, 3.416, 12.312], [-1.573, 0.715, 12.47], [3.736, 3.6, 12.642], [-3.109, 1.974, 13.994], [-0.138, 5.148, 13.927], [2.362, 4.999, 14.188], [-0.383, 2.163, 14.282], [-3.41, 5.845, 14.928], [-6.545, 3.087, 14.925], [1.982, 2.824, 15.724], [-1.961, 3.983, 15.702], [5.115, 5.476, 15.835], [1.206, 6.76, 15.868], [-0.359, 2.319, 16.799], [-4.283, 3.603, 16.609], [2.824, 4.996, 16.852], [-1.167, 6.269, 16.608], [-1.984, 4.066, 18.218], [2.03, 2.694, 18.24], [1.182, 6.778, 18.316], [5.168, 5.376, 18.298], [-0.357, 2.227, 19.266], [-4.312, 3.603, 19.228], [2.784, 4.945, 19.357], [-1.165, 6.286, 19.242], [-2.735, 1.804, 20.193], [-6.664, 3.116, 20.212], [0.42, 4.492, 20.218], [-3.509, 5.842, 20.244], [-1.922, 4.052, 21.139], [1.992, 2.647, 21.145], [1.2, 6.773, 21.173], [5.122, 5.419, 21.134], [-0.366, 2.22, 22.153], [-4.255, 3.594, 22.187], [2.762, 4.908, 22.18], [-1.189, 6.347, 22.187], [-1.905, 4.111, 23.683], [2.055, 2.609, 23.687], [1.193, 6.772, 23.654], [5.066, 5.381, 23.68]]}, "structure_relaxed_in_r2scan": {"lattice_angstrom": [[6.291, 5.448, 0.0], [-7.864, 2.724, 0.0], [-0.329, 2.181, 40.234]], "species": ["Pt", "Pt", "Pt", "Pt", "Ga", "Ga", "Ga", "Ga", "Pt", "Pt", "Pt", "Pt", "Ga", "Ga", "Ga", "Ga", "Al", "Al", "Al", "N", "N", "N", "Al", "N", "N", "N", "N", "Al", "Al", "Al", "Ga", "N", "N", "N", "Ga", "Ga", "Ga", "N", "N", "N", "N", "Ga", "Ga", "Ga", "Al", "Al", "Al", "Al", "Al", "Al", "Al", "N", "N", "N", "N", "N", "N", "N", "Ga", "Ga", "Ga", "Ga", "Ga", "Ga", "Ga", "N", "N", "N", "N", "N", "N", "N", "Al", "Al", "Al", "Al", "Al", "Al", "Al", "N", "N", "N", "N", "N", "N", "N", "Ga", "Ga", "Ga", "Ga", "Ga", "Ga", "Ga", "N", "N", "N", "N", "N", "N", "N", "Al", "Al", "Al", "Al", "Al", "Al", "Al", "N", "N", "N", "N", "N", "N", "N", "Ga", "Ga", "Ga", "Ga", "Ga", "Ga", "Ga", "N", "N", "N", "N", "N", "N", "N", "Al", "Al", "Al", "Al", "Al", "Al", "Al", "N", "N", "N", "N", "N", "N", "N", "Ga", "Ga", "Pt", "Ga", "Ga", "Ga", "Pt", "Pt", "Pt", "Ga", "Pt", "Ga", "Ga", "Pt", "Pt", "Pt", "Pt", "Ga", "Ga", "Ga", "Ga", "Ga", "Ga", "Ga", "Ga", "Pt", "Pt", "Pt", "Pt", "Ga", "Ga", "Ga", "Ga", "Pt", "Pt", "Pt", "Pt", "Ga", "Ga", "Ga", "Ga", "Ga", "Ga", "Ga", "Ga"], "cartesian_positions_angstrom": [[-4.749, 5.411, -15.592], [-3.911, 1.437, -15.535], [-0.863, 4.149, -15.546], [-1.59, 8.215, -15.62], [-3.146, 3.708, -14.401], [0.725, 2.223, -14.614], [4.044, 5.027, -14.559], [-0.067, 6.49, -14.58], [1.584, 4.562, -14.073], [-5.28, 2.958, -13.088], [-1.44, 2.166, -13.135], [-2.666, 5.955, -13.089], [0.032, 0.088, -12.901], [2.59, 6.498, -12.775], [-0.598, 4.489, -12.771], [2.78, 2.749, -12.801], [-4.764, 2.74, -10.605], [-3.106, 5.497, -10.614], [-1.557, 2.674, -10.627], [0.018, 3.576, -9.906], [1.515, 6.37, -9.901], [3.177, 3.674, -9.909], [-0.0, 0.002, -10.377], [-3.141, 3.64, -10.039], [-1.57, 6.359, -9.857], [-6.287, 3.636, -9.859], [-1.579, 0.909, -9.868], [-0.04, 5.408, -10.423], [3.123, 5.504, -10.42], [1.624, 2.708, -10.409], [-3.145, 3.636, -8.029], [-0.004, 5.436, -7.274], [3.134, 5.458, -7.276], [1.584, 2.731, -7.274], [-1.577, 0.922, -7.913], [-1.582, 6.352, -7.907], [-6.281, 3.631, -7.905], [-1.59, 2.74, -7.286], [-4.697, 2.733, -7.285], [-3.152, 5.431, -7.286], [-0.002, 0.004, -7.262], [1.553, 6.368, -7.927], [-0.002, 3.613, -7.93], [3.16, 3.644, -7.928], [-4.709, 2.729, -5.385], [-3.149, 5.44, -5.385], [-1.581, 2.732, -5.385], [-0.001, 5.446, -5.377], [-0.002, 0.002, -5.37], [1.575, 2.728, -5.377], [3.142, 5.451, -5.378], [-6.287, 3.633, -4.813], [3.147, 3.635, -4.812], [-3.146, 3.634, -4.805], [-1.576, 6.354, -4.813], [-1.576, 0.914, -4.813], [-0.002, 3.63, -4.812], [1.57, 6.359, -4.812], [-6.291, 3.632, -2.846], [3.145, 3.632, -2.846], [-3.145, 3.632, -2.846], [-1.573, 6.356, -2.846], [-1.573, 0.908, -2.846], [0.0, 3.632, -2.846], [1.573, 6.356, -2.846], [-4.718, 2.724, -2.178], [-3.145, 5.448, -2.178], [-1.573, 2.724, -2.178], [0.0, 5.448, -2.178], [0.0, 0.0, -2.178], [1.573, 2.724, -2.178], [3.145, 5.448, -2.178], [-4.718, 2.724, -0.286], [-3.145, 5.448, -0.286], [-1.573, 2.724, -0.286], [0.0, 5.448, -0.286], [0.0, 0.0, -0.286], [1.573, 2.724, -0.286], [3.145, 5.448, -0.286], [-6.291, 3.632, 0.286], [3.145, 3.632, 0.286], [-3.145, 3.632, 0.286], [-1.573, 6.356, 0.286], [-1.573, 0.908, 0.286], [0.0, 3.632, 0.286], [1.573, 6.356, 0.286], [-6.291, 3.632, 2.252], [3.145, 3.632, 2.252], [-3.145, 3.632, 2.252], [-1.573, 6.356, 2.252], [-1.573, 0.908, 2.252], [0.0, 3.632, 2.252], [1.573, 6.356, 2.252], [-4.718, 2.724, 2.919], [-3.145, 5.448, 2.919], [-1.573, 2.724, 2.919], [0.0, 5.448, 2.919], [0.0, 0.0, 2.919], [1.573, 2.724, 2.919], [3.145, 5.448, 2.919], [-4.717, 2.725, 4.816], [-3.144, 5.451, 4.816], [-1.572, 2.726, 4.814], [-0.001, 5.447, 4.815], [-0.002, 0.003, 4.819], [1.575, 2.728, 4.82], [3.147, 5.451, 4.813], [-6.29, 3.634, 5.378], [3.15, 3.64, 5.386], [-3.142, 3.634, 5.382], [-1.57, 6.357, 5.384], [-1.577, 0.914, 5.391], [-0.003, 3.633, 5.389], [1.573, 6.354, 5.38], [1.577, 6.349, 7.341], [-3.138, 3.636, 7.346], [-0.001, 3.63, 7.358], [-1.588, 0.92, 7.361], [-1.571, 6.356, 7.352], [-6.292, 3.634, 7.342], [3.157, 3.65, 7.356], [-4.711, 2.718, 7.977], [6.278, 5.454, 7.982], [-3.141, 5.446, 8.004], [0.007, 5.448, 8.012], [1.584, 2.731, 7.98], [3.137, 5.463, 8.044], [-1.575, 2.734, 8.046], [-4.724, 2.723, 9.861], [-0.001, 0.011, 9.874], [0.01, 5.451, 9.908], [-3.153, 5.461, 9.908], [-1.594, 2.73, 9.956], [3.124, 5.449, 9.969], [1.63, 2.712, 9.871], [-6.287, 3.626, 10.337], [-1.56, 6.357, 10.418], [3.159, 3.645, 10.447], [-3.176, 3.641, 10.504], [-1.581, 0.912, 10.505], [1.546, 6.384, 10.53], [0.039, 3.615, 10.449], [-1.612, 6.537, 12.37], [-3.739, 3.823, 12.418], [-6.516, 3.525, 12.492], [1.2, 6.794, 12.452], [0.368, 3.399, 12.311], [-1.536, 0.716, 12.463], [3.714, 3.619, 12.665], [-3.117, 1.948, 13.957], [-0.211, 5.158, 13.855], [2.288, 4.97, 14.186], [-0.38, 2.145, 14.248], [-3.434, 5.817, 14.93], [-6.555, 3.072, 14.913], [1.978, 2.784, 15.7], [-1.976, 3.947, 15.644], [5.12, 5.431, 15.798], [1.186, 6.729, 15.835], [-0.37, 2.293, 16.747], [-4.299, 3.572, 16.558], [2.811, 4.97, 16.793], [-1.182, 6.235, 16.538], [-1.992, 4.03, 18.175], [2.042, 2.668, 18.208], [1.177, 6.749, 18.286], [5.166, 5.364, 18.27], [-0.359, 2.221, 19.204], [-4.33, 3.56, 19.162], [2.783, 4.938, 19.28], [-1.191, 6.255, 19.144], [-2.73, 1.787, 20.14], [-6.668, 3.094, 20.159], [0.409, 4.486, 20.147], [-3.511, 5.816, 20.165], [-1.924, 4.027, 21.125], [1.996, 2.646, 21.097], [1.212, 6.754, 21.152], [5.146, 5.393, 21.111], [-0.356, 2.209, 22.104], [-4.28, 3.602, 22.145], [2.8, 4.89, 22.126], [-1.184, 6.302, 22.15], [-1.922, 4.083, 23.687], [2.059, 2.638, 23.66], [1.211, 6.758, 23.634], [5.122, 5.37, 23.678]]}}], "notes_on_the_results": {"notes": ["the search could add or remove atoms at the chemical potentials given, as if from a reservoir, and the interface energy includes what that gained; had the two crystals been their only source, with pure elements left over or the alloy's proportions shifted, the same cells would give 1.95 J/m², or less if those elements reacted in turn"]}, "run_times": ["structure search with the learned potential PET-MAD, 4 runs (183 to 205 atoms): 812 to 1,264 s each on 16 vCPUs (AMD EPYC).", "r²SCAN relaxation in our DFT code, 4 runs (183 to 205 atoms): 206 to 1,378 s each on 16 vCPUs (AMD EPYC, Intel Xeon).", "r²SCAN single point in our DFT code (183 atoms): 1,710 s on 16 vCPUs (Intel Xeon).", "r²SCAN single point in our DFT code, 3 runs (187 to 205 atoms): 317 to 542 s each on 16 vCPUs (Intel Xeon)."]}